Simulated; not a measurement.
{"formula": "AgSO3", "space_group": "P2_1/c", "property": "electronic permittivity and Born charges", "method": {"name": "HSE06 perturbation theory, with the ions held, on the structure from r²SCAN", "program": "dft", "known_error": "In our tests of HSE06 on 19 crystals without moments, the electronic permittivity was typically 2% from the measured one, and at worst 35% too low."}, "notes": ["The indices and the reflectance, at normal incidence, hold well below the gap and above the vibrations, and the polarisability is by Clausius and Mossotti's relation. A single permittivity is a mean over directions, and the single index and the reflectance follow from the mean electronic permittivity. The principal indices are listed lowest first, and the birefringence is their spread.", "Tensors have x along a and y in the plane of a and b, and a Born tensor is that of the atom at its site's listed position, with a row for each direction of the field. An element's sites are numbered in the structure's order.", "The structure's stability wasn't tested in HSE06.", "The remaining notes are on the crystal's structure and ground state.", "r²SCAN puts Cu's and Ag's filled d levels too high, so such a compound's gap is typically 0.8 to 1.5 eV too narrow, and can close."], "values": {"electronic_permittivity": 2.77, "refractive_index": 1.66, "principal_refractive_indices": [1.65, 1.665, 1.679], "birefringence": 0.03, "reflectance_below_the_gap": 0.062, "electronic_polarisability_Å3_per_formula_unit": 6.74, "electronic_permittivity_tensor": [[2.74, 0, 0.04], [0, 2.77, 0], [0.04, 0, 2.8]], "born_charges_e": [{"site": "Ag", "mean": 1.39, "tensor": [[1.43, -0.09, -0.09], [-0.03, 1.39, -0.09], [0.09, -0.09, 1.35]]}, {"site": "S", "mean": 2.92, "tensor": [[2.89, -0.39, 0.12], [-0.27, 2.75, -0.19], [-0.35, 0.08, 3.13]]}, {"site": "O1", "mean": -1.5, "tensor": [[-1.43, 0.32, 0.3], [0.57, -1.8, -0.52], [0.58, -0.67, -1.27]]}, {"site": "O2", "mean": -1.37, "tensor": [[-1.45, -0.23, 0.39], [-0.33, -1.16, 0.43], [0.28, 0.14, -1.49]]}, {"site": "O3", "mean": -1.44, "tensor": [[-1.43, 0.14, -0.71], [-0.03, -1.18, 0.32], [-0.6, 0.46, -1.71]]}]}, "structure": {"cell": {"a": 5.707, "b": 6.04, "c": 10.19, "beta": 119.96}, "sites": [["Ag", "4e", 0.1984, 0.1162, 0.2559], ["S", "4e", 0.1527, 0.6215, 0.0663], ["O", "4e", 0.0068, 0.7798, 0.1092], ["O", "4e", 0.2373, 0.7116, 0.9638], ["O", "4e", 0.3629, 0.4958, 0.1937]], "relaxed_in": "r²SCAN", "starting_structure": "a calculated one from the Alexandria database"}, "ground_state": {"method": "r²SCAN", "program": "dft", "energy_above_hull_meV_per_atom": 62, "magnetic_order": "none"}, "run_times": {"this_property": ["HSE06 single point (20 atoms, 12 k-points): 10 s on 16 vCPUs (AMD EPYC).", "HSE06 DFPT permittivity and Born charges with their ground state (20 atoms, 12 k-points, further k-points of its own for the field's response): 1.9 min on 16 vCPUs (Intel Xeon).", "Together these used 33 vCPU-minutes."]}}